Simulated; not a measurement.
{"formula": "Ag5Bi2Br12", "space_group": "P-1", "property": "Bader charges", "method": {"name": "r²SCAN+rVV10, with Bader's analysis of the density", "program": "our DFT code", "known_error": "In our tests on over 100 crystals, our DFT code's and VASP's mean charges of an element differed by 0.01 e in the median, and by about 0.3 e at most, in perchlorates, where our DFT code's match a calculation with all the electrons."}, "notes": ["Sites are numbered by element in the order of the structure's list, and are given only where an element's atoms differ by 0.05 e or more.", "A Bader charge is not an oxidation state: in a salt it's usually smaller, and in an alloy it also counts how the atoms share the space.", "Our own script averages the atoms' charges, and gives any maximum of the density on a bond between two like atoms of a non-metal or metalloid to those atoms.", "Electrons between the atoms, as in an electride, count as an atom's unless the density has a maximum there.", "The values leave out spin–orbit coupling."], "caution": "The crystal's structure or ground state is in some doubt; see the notes after the results.", "values": {"mean_charges_e": {"Ag": 0.56, "Bi": 1.49, "Br": -0.48}, "charges_of_unlike_sites_e": {"Ag1": 0.6, "Ag2": 0.57, "Ag3": 0.52, "Br1": -0.48, "Br2": -0.51, "Br3": -0.45, "Br4": -0.45, "Br5": -0.5, "Br6": -0.5}, "mean_basin_volumes_Å3": {"Ag": 19.9, "Bi": 21.8, "Br": 33.9}}, "structure": {"cell": {"a": 7.47, "b": 8.018, "c": 9.727, "alpha": 89.83, "beta": 100.54, "gamma": 105.81}, "sites": [["Ag", "1a", 0, 0, 0], ["Ag", "2i", 0.3499, 0.584, 0.8447], ["Ag", "2i", 0.3923, 0.0907, 0.8354], ["Bi", "2i", 0.0043, 0.2549, 0.5005], ["Br", "2i", 0.0812, 0.5226, 0.3044], ["Br", "2i", 0.0952, 1.0235, 0.3144], ["Br", "2i", 0.2448, 0.8097, 0.0088], ["Br", "2i", 0.2732, 0.3051, 0.0145], ["Br", "2i", 0.3882, 0.3518, 0.6453], ["Br", "2i", 0.3808, 0.8378, 0.6412]], "relaxed_in": "r²SCAN+rVV10", "starting_structure": "a calculated one from the Alexandria database"}, "ground_state": {"method": "r²SCAN+rVV10", "program": "our DFT code", "energy_above_hull_meV_per_atom": 25, "magnetic_order": "none"}, "notes_on_the_results": {"notes": ["The remaining notes are on the crystal's structure and ground state.", "The crystal's relaxation moved far from the starting structure.", "In our runs, under 1% of the halogen-rich crystals that began from a measured structure were metals without moments. So the real crystal may distort, split its valences or take moments, and have a gap, though HSE06 seldom opened one in such a metal's own structure."]}, "run_times": {"this_property": ["Our DFT code, r²SCAN+rVV10 single point with Bader charges (19 atoms, 168 k-points): 65 s on 16 vCPUs (Intel Xeon)."]}}